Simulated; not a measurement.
{"formula": "EuGa3(BO3)4", "space_group": "C2", "property": "band gap", "method": {"name": "HSE06, without phonons or spin–orbit coupling", "program": "dft", "known_error": "We have no test on trivalent europium, whose empty 4f level may set the gap, and in our tests on three chalcogenides of divalent europium, whose gaps start from 4f levels, HSE06 was 1 to 1.5 eV narrower than the measured gap."}, "notes": ["The least direct gap is taken within one spin.", "HSE06's band edges were sought on its k-mesh, at points where the ground state's bands lie at or near their edges, and where its own levels pointed to a narrower gap. So a place that symmetry doesn't fix is usually taken from those bands, and is only rough.", "HSE06 with spin–orbit coupling isn't set up here for magnets.", "Spin–orbit coupling, which is left out, splits a partly filled f shell, and may change this gap markedly.", "Coordinates of k are in the reciprocal axes of the conventional cell.", "The remaining notes are on the crystal's structure and ground state.", "r²SCAN puts Eu's filled 4f levels too high, which narrows the gap of a compound of divalent Eu or closes it, and its volume can be 5% too small. It also binds trivalent Eu too weakly, by about 0.6 eV for each Eu atom beyond its usual error, in our test against measurement.", "r²SCAN can choose the wrong magnetic order, or give one to a crystal that really has none."], "caution": "The crystal's structure or ground state is in some doubt; see the notes after the results.", "values": {"band_gap_eV": 2.8, "gap_type": "indirect", "valence_top_at": "zone-boundary point k = (0, 1, 0)", "conduction_bottom_at": "near k = (0.5, 0, −0.25)", "least_direct_gap_eV": 2.86, "least_direct_gap_at": "zone-boundary point k = (1, 0, −0.5)", "band_gap_with_spin_orbit_eV": null}, "structure": {"cell": {"a": 7.503, "b": 9.337, "c": 6.061, "beta": 114.05}, "sites": [["Eu", "2a", 0, 0, 0], ["Ga", "2a", 0, 0.4187, 0], ["Ga", "4c", 0.2193, 0.7529, 0.5396], ["B", "2b", 0, 0.0302, 0.5], ["B", "2b", 0, 0.472, 0.5], ["B", "4c", 0.2192, 0.6996, 0.0547], ["O", "2b", 0, 0.6198, 0.5], ["O", "2b", 0, 0.8827, 0.5], ["O", "4c", 0.0724, 0.3994, 0.3555], ["O", "4c", 0.0996, 0.0973, 0.3859], ["O", "4c", 0.1691, 0.7841, 0.204], ["O", "4c", 0.1961, 0.2598, 0.0885], ["O", "4c", 0.2052, 0.553, 0.0427]], "relaxed_in": "r²SCAN", "starting_structure": "a calculated one from the Materials Project"}, "ground_state": {"method": "r²SCAN", "program": "dft", "energy_above_hull_meV_per_atom": 7, "band_gap_eV": 0.37, "magnetic_order": "ferromagnetic", "kind_of_order_is_decided_in_this_method": false}, "notes_on_the_results": {"notes": ["Both edges belong to the majority spin.", "The remaining notes are on the crystal's structure and ground state.", "The crystal's relaxation began in space group R32 with 20 atoms in the primitive cell, and didn't keep that symmetry.", "Its Eu has a moment of about 6 μB, which marks it as trivalent, or nearly so. The real trivalent ion has no moment in its ground state, since its orbital moment, which is left out here, cancels its spin. r²SCAN also puts its one empty majority-spin 4f level at or just above the Fermi level, which closes any real gap or makes it far too narrow.", "The magnetic order is undecided, since the lowest states are too close to rank with confidence."]}, "run_times": {"this_property": ["HSE06 single point with band energies (20 atoms, 36 k-points, bands at 5 k-points, spin-polarised): 48 s on 16 vCPUs (AMD EPYC)."]}}